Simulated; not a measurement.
{"material": "AuCu₃ on AlN(000-1)", "family": "contacts to nitride semiconductors", "design": {"semiconductor": "AlN", "face": "(000-1)", "contact": "AuCu3"}, "name": "AuCu₃ on AlN(000-1)", "semiconductor": "AlN", "semiconductor_face": "(000-1)", "contact": "AuCu3", "contact_structure": "relaxed from COD 9013496", "contact_space_group": "Pm-3m", "spin": "none, so any magnetic order is left out", "terminating_element": null, "segregated_element": null, "method": "Periodic cells of alternating semiconductor and contact, each with two interfaces and its own orientation of the contact, which takes the strain. The learned potential PET-MAD chose each cell's endings and arrangement. Our DFT code then relaxed all but the semiconductor's middle in r²SCAN (PAW, 480 eV). A barrier joins r²SCAN's Fermi level to the bulk's HSE06 band edges through the electrostatic potential in that middle, with spin–orbit coupling in the valence edge. It is the named face's, and the interface energy is the mean of that face's and the opposite one's. The interface energy is against the bulk semiconductor and the strained contact, whose strain energy is the learned potential's, at the chemical potentials given, which are in the middle of any range that is left free, and against the pure element for any added atoms. That with no reservoir has each cell at the potentials that favour it least, of those that the two crystals allow. A relaxation has settled once its forces are under 0.12 eV/Å and the next step promises under 0.03 eV, or once they are under 0.35 eV/Å and two steps have gained under 0.03 eV.", "check_against_measurements": {"summary": "This method failed its comparison with measurements on such contacts. Against published electron barriers of 13 contacts on GaN and AlN, it was 1.16 eV off (root mean square), though studies of n-type and p-type layers differ by more than that among themselves. Within one study, the difference between two contacts was 1.00 eV off, which is worse than the 0.42 eV of predicting none. AlGaN₂, BN, most compounds and interface energies are unchecked. That comparison came before the search was made to favour stoichiometric faces, and a rerun of most of its cases was still worse than predicting none. The calculated gaps of GaN and AlN are 3.15 and 5.61 eV, against a measured 3.43 (Liu et al., MRS Proceedings) and 6.02 (Physical Review B 82, 075208, 2010). So these values are this method's, and aren't known to be a real contact's.", "properties": {}}, "notes": ["on this polar face the barrier is rough, as the potential's slope in the semiconductor's middle is followed in a straight line to the face", "every interface is clean and at 0 K; the search lets the outer 3 to 4 Å of each crystal mix, which for a reactive metal can take up most or all of the contact, as that may be only 11 Å thick", "the search is short and can miss the lowest arrangement, and the barriers have no image lowering or band bending", "the k-mesh is shifted to leave out the zone's centre, so states at a band's very edge aren't sampled; a negative barrier means that the Fermi level lies in the band, and its size is rough", "VASP supplied the band edges' small steps from the k-mesh to the true extrema, and the spin–orbit shift", "in choosing the cells, any more or less N than a stoichiometric face has was priced at whichever end of the semiconductor's range of chemical potentials favours it least", "the search could add or remove outer atoms, so the element that meets the contact needn't be the one that usually ends this face"], "electron_barrier_eV": 3.6, "hole_barrier_eV": 2.0, "hse06_band_gap_eV": 5.61, "interface_energy_J_per_m2": 1.92, "interface_energy_with_no_reservoir_J_per_m2": 1.93, "values_are": "means over the cells", "cells_without_a_result": 0, "barrier_standard_error_eV": 0.24, "barrier_standard_error_is": "from these cells' scatter", "chemical_potentials_against_the_elements_eV": {"Al": -1.63, "N": -1.63, "Au": -0.08, "Cu": -0.03}, "cells": [{"contact_face": "(100)", "contact_strains_percent": [1.9, -2.0], "area_angstrom2": 41.8, "formula": "Al45Au13Cu35N45", "electron_barrier_eV": 3.84, "hole_barrier_eV": 1.77, "interface_energy_J_per_m2": 1.84, "rough_electron_barrier_at_the_opposite_face_eV": 2.69, "k_mesh": [6, 4, 1], "largest_force_eV_per_angstrom": 0.086, "relaxation_settled": true, "thickest_mixed_layer_angstrom": 0.0, "contact_atoms": 48, "contact_atoms_over_3.6_angstrom_from_the_semiconductors": 36, "structure_from_the_learned_potential": {"lattice_angstrom": [[-4.659, 2.69, 0.0], [-6.212, -5.38, 0.0], [-0.961, 2.242, 37.921]], "species": ["Cu", "Cu", "Cu", "Cu", "Cu", "Cu", "Cu", "Cu", "Au", "Au", "Au", "Au", "Al", "Al", "Al", "Al", "Al", "N", "N", "N", "N", "N", "Al", "Al", "Al", "Al", "Al", "N", "N", "N", "N", "N", "Al", "Al", "Al", "Al", "Al", "N", "N", "N", "N", "N", "Al", "Al", "Al", "Al", "Al", "N", "N", "N", "N", "N", "Al", "Al", "Al", "Al", "Al", "N", "N", "N", "N", "N", "Al", "Al", "Al", "Al", "Al", "N", "N", "N", "N", "N", "Al", "Al", "Al", "Al", "Al", "N", "N", "N", "N", "N", "Al", "Al", "Al", "Al", "Al", "N", "N", "N", "N", "N", "Al", "Al", "Al", "Al", "Al", "N", "N", "N", "N", "N", "Cu", "Cu", "Cu", "Cu", "Cu", "Cu", "Au", "Au", "Au", "Cu", "Cu", "Cu", "Cu", "Cu", "Cu", "Cu", "Cu", "Cu", "Cu", "Au", "Cu", "Au", "Cu", "Au", "Cu", "Cu", "Cu", "Cu", "Cu", "Cu", "Cu", "Au", "Cu", "Au", "Cu", "Au"], "cartesian_positions_angstrom": [[-3.46, -1.153, -14.585], [-4.735, -3.377, -14.583], [-5.799, 0.194, -14.586], [-4.507, 2.406, -14.58], [-2.183, 1.063, -14.574], [-7.08, -2.03, -14.577], [-3.962, 0.663, -12.783], [-7.628, -0.289, -12.781], [-8.887, -2.516, -12.64], [-5.214, -1.499, -12.611], [-6.551, -3.851, -12.592], [-1.712, -0.81, -12.583], [-6.198, 0.007, -10.332], [-6.221, -5.368, -10.301], [-3.072, -0.028, -10.283], [-4.678, -2.679, -10.258], [-7.769, -2.698, -10.232], [-4.634, 0.894, -9.72], [-3.103, -1.814, -9.681], [-9.328, -1.783, -9.668], [-6.229, -1.776, -9.665], [-1.556, 0.893, -9.646], [-4.654, 0.895, -7.763], [-3.103, -1.799, -7.746], [-9.323, -1.791, -7.735], [-6.214, -1.784, -7.736], [-1.552, 0.893, -7.727], [-6.206, 0.006, -7.182], [-3.11, -0.004, -7.184], [-4.657, 2.682, -7.18], [-4.66, -2.687, -7.18], [-7.767, -2.687, -7.177], [-7.764, -2.69, -5.26], [-6.208, 0.003, -5.264], [-4.658, -2.689, -5.262], [-3.108, -0.002, -5.265], [0.001, -0.004, -5.262], [-9.318, -1.794, -4.689], [-3.106, -1.795, -4.689], [-6.212, -1.792, -4.69], [-4.657, 0.895, -4.686], [-7.766, -4.485, -4.692], [-9.318, -1.793, -2.781], [-3.106, -1.793, -2.781], [-6.212, -1.793, -2.781], [-4.659, 0.897, -2.781], [-7.765, -4.483, -2.781], [-7.765, -2.69, -2.193], [-6.212, 0.0, -2.193], [-4.659, -2.69, -2.193], [-3.106, 0.0, -2.193], [0.0, 0.0, -2.193], [-7.765, -2.69, -0.294], [-6.212, 0.0, -0.294], [-4.659, -2.69, -0.294], [-3.106, 0.0, -0.294], [0.0, 0.0, -0.294], [-9.318, -1.793, 0.294], [-3.106, -1.793, 0.294], [-6.212, -1.793, 0.294], [-4.659, 0.897, 0.294], [-7.765, -4.483, 0.294], [-9.318, -1.793, 2.193], [-3.106, -1.793, 2.193], [-6.212, -1.793, 2.193], [-4.659, 0.897, 2.193], [-7.765, -4.483, 2.193], [-7.765, -2.69, 2.781], [-6.212, 0.0, 2.781], [-4.659, -2.69, 2.781], [-3.106, 0.0, 2.781], [0.0, 0.0, 2.781], [-7.764, -2.689, 4.683], [-6.21, 0.0, 4.686], [-4.658, -2.69, 4.686], [-3.105, -0.0, 4.683], [0.002, -0.001, 4.686], [-9.316, -1.794, 5.275], [-3.105, -1.793, 5.271], [-6.213, -1.794, 5.271], [-4.658, 0.896, 5.275], [-7.764, -4.483, 5.267], [-1.551, 0.896, 7.166], [-6.212, -1.794, 7.174], [-3.105, -1.792, 7.175], [-9.318, -1.793, 7.182], [-4.658, 0.897, 7.182], [-6.214, -0.003, 7.756], [-4.658, -2.686, 7.755], [-6.218, -5.376, 7.757], [-7.762, -2.699, 7.766], [-3.096, 0.003, 7.765], [-6.217, 0.004, 9.662], [-4.665, -2.687, 9.662], [-0.001, 0.001, 9.664], [-3.117, 0.007, 9.666], [-7.777, -2.683, 9.666], [-9.324, -1.79, 10.182], [-4.664, 0.9, 10.183], [-3.105, -1.788, 10.226], [-6.216, -1.798, 10.233], [-7.755, -4.488, 10.311], [-6.965, -3.5, 12.032], [-1.976, -0.249, 12.035], [-5.911, -1.233, 12.09], [-3.42, -2.298, 12.091], [-4.431, 0.98, 12.092], [-9.273, -2.006, 12.093], [-8.827, -3.846, 13.936], [-5.201, -2.946, 13.956], [-6.24, 0.636, 13.955], [-6.479, -5.199, 13.974], [-7.546, -1.605, 13.997], [-3.913, -0.696, 13.999], [-4.421, 1.09, 15.837], [-9.344, -2.056, 15.837], [-7.015, -3.4, 15.833], [-5.727, -1.152, 15.84], [-3.396, -2.496, 15.84], [-2.092, -0.255, 15.834], [-6.495, -5.189, 17.712], [-8.823, -3.844, 17.714], [-7.533, -1.602, 17.712], [-5.204, -2.948, 17.712], [-3.909, -0.704, 17.71], [-6.238, 0.64, 17.712], [-4.426, 1.088, 19.585], [-9.343, -2.048, 19.588], [-7.012, -3.393, 19.589], [-5.721, -1.156, 19.589], [-3.392, -2.499, 19.588], [-2.097, -0.257, 19.586], [-6.494, -5.188, 21.469], [-8.825, -3.841, 21.462], [-7.529, -1.602, 21.484], [-5.198, -2.949, 21.474], [-3.908, -0.705, 21.468], [-6.237, 0.64, 21.463]]}, "structure_relaxed_in_r2scan": {"lattice_angstrom": [[-4.659, 2.69, 0.0], [-6.212, -5.38, 0.0], [-1.023, 2.216, 37.948]], "species": ["Cu", "Cu", "Cu", "Cu", "Cu", "Cu", "Cu", "Cu", "Au", "Au", "Au", "Au", "Al", "Al", "Al", "Al", "Al", "N", "N", "N", "N", "N", "Al", "Al", "Al", "Al", "Al", "N", "N", "N", "N", "N", "Al", "Al", "Al", "Al", "Al", "N", "N", "N", "N", "N", "Al", "Al", "Al", "Al", "Al", "N", "N", "N", "N", "N", "Al", "Al", "Al", "Al", "Al", "N", "N", "N", "N", "N", "Al", "Al", "Al", "Al", "Al", "N", "N", "N", "N", "N", "Al", "Al", "Al", "Al", "Al", "N", "N", "N", "N", "N", "Al", "Al", "Al", "Al", "Al", "N", "N", "N", "N", "N", "Al", "Al", "Al", "Al", "Al", "N", "N", "N", "N", "N", "Cu", "Cu", "Cu", "Cu", "Cu", "Cu", "Au", "Au", "Au", "Cu", "Cu", "Cu", "Cu", "Cu", "Cu", "Cu", "Cu", "Cu", "Cu", "Au", "Cu", "Au", "Cu", "Au", "Cu", "Cu", "Cu", "Cu", "Cu", "Cu", "Cu", "Au", "Cu", "Au", "Cu", "Au"], "cartesian_positions_angstrom": [[-3.396, -1.115, -14.608], [-4.677, -3.348, -14.598], [-5.735, 0.232, -14.595], [-4.445, 2.441, -14.591], [-2.106, 1.092, -14.597], [-7.004, -2.004, -14.601], [-3.911, 0.707, -12.785], [-7.553, -0.256, -12.778], [-8.793, -2.492, -12.675], [-5.138, -1.472, -12.619], [-6.457, -3.833, -12.539], [-1.665, -0.768, -12.555], [-6.207, -0.002, -10.334], [-6.24, -5.373, -10.295], [-3.077, -0.042, -10.299], [-4.701, -2.683, -10.274], [-7.793, -2.702, -10.244], [-4.643, 0.885, -9.71], [-3.119, -1.826, -9.674], [-9.348, -1.786, -9.652], [-6.25, -1.785, -9.651], [-1.573, 0.891, -9.63], [-4.66, 0.889, -7.781], [-3.113, -1.806, -7.765], [-9.333, -1.794, -7.749], [-6.226, -1.79, -7.751], [-1.564, 0.89, -7.739], [-6.214, 0.003, -7.176], [-3.118, -0.011, -7.175], [-4.667, 2.677, -7.171], [-4.671, -2.69, -7.17], [-7.777, -2.691, -7.164], [-7.77, -2.691, -5.264], [-6.214, 0.001, -5.271], [-4.664, -2.69, -5.267], [-3.113, -0.005, -5.27], [-0.004, -0.006, -5.268], [-9.324, -1.794, -4.684], [-3.109, -1.796, -4.684], [-6.216, -1.793, -4.684], [-4.662, 0.893, -4.681], [-7.77, -4.487, -4.686], [-9.318, -1.793, -2.781], [-3.106, -1.793, -2.781], [-6.212, -1.793, -2.781], [-4.659, 0.897, -2.781], [-7.765, -4.483, -2.781], [-7.765, -2.69, -2.193], [-6.212, 0.0, -2.193], [-4.659, -2.69, -2.193], [-3.106, 0.0, -2.193], [0.0, 0.0, -2.193], [-7.765, -2.69, -0.294], [-6.212, 0.0, -0.294], [-4.659, -2.69, -0.294], [-3.106, 0.0, -0.294], [0.0, 0.0, -0.294], [-9.318, -1.793, 0.294], [-3.106, -1.793, 0.294], [-6.212, -1.793, 0.294], [-4.659, 0.897, 0.294], [-7.765, -4.483, 0.294], [-9.318, -1.793, 2.193], [-3.106, -1.793, 2.193], [-6.212, -1.793, 2.193], [-4.659, 0.897, 2.193], [-7.765, -4.483, 2.193], [-7.765, -2.69, 2.781], [-6.212, 0.0, 2.781], [-4.659, -2.69, 2.781], [-3.106, 0.0, 2.781], [0.0, 0.0, 2.781], [-7.766, -2.688, 4.685], [-6.212, 0.002, 4.688], [-4.66, -2.689, 4.688], [-3.108, 0.001, 4.685], [0.001, 0.0, 4.687], [-9.318, -1.793, 5.269], [-3.107, -1.79, 5.266], [-6.214, -1.792, 5.265], [-4.658, 0.898, 5.269], [-7.766, -4.481, 5.261], [-1.553, 0.898, 7.163], [-6.214, -1.792, 7.172], [-3.107, -1.79, 7.174], [-9.32, -1.791, 7.18], [-4.66, 0.9, 7.18], [-6.215, 0.001, 7.746], [-4.661, -2.685, 7.746], [-6.22, -5.373, 7.749], [-7.764, -2.695, 7.755], [-3.099, 0.006, 7.755], [-6.22, 0.009, 9.658], [-4.67, -2.685, 9.659], [-0.004, 0.004, 9.664], [-3.116, 0.011, 9.663], [-7.779, -2.682, 9.662], [-9.326, -1.789, 10.178], [-4.664, 0.904, 10.179], [-3.112, -1.787, 10.209], [-6.219, -1.79, 10.22], [-7.755, -4.485, 10.296], [-6.976, -3.496, 12.051], [-1.977, -0.228, 12.059], [-5.891, -1.242, 12.081], [-3.384, -2.302, 12.082], [-4.437, 0.994, 12.093], [-9.273, -2.001, 12.095], [-8.833, -3.835, 13.941], [-5.194, -2.938, 13.955], [-6.236, 0.634, 13.96], [-6.477, -5.194, 13.949], [-7.543, -1.598, 13.954], [-3.91, -0.693, 13.959], [-4.421, 1.09, 15.839], [-9.339, -2.048, 15.834], [-7.014, -3.394, 15.83], [-5.723, -1.15, 15.841], [-3.39, -2.491, 15.841], [-2.09, -0.249, 15.831], [-6.491, -5.185, 17.7], [-8.819, -3.837, 17.716], [-7.53, -1.597, 17.707], [-5.202, -2.944, 17.714], [-3.907, -0.7, 17.704], [-6.238, 0.645, 17.717], [-4.422, 1.092, 19.592], [-9.343, -2.043, 19.596], [-7.008, -3.391, 19.596], [-5.711, -1.15, 19.596], [-3.392, -2.493, 19.596], [-2.096, -0.25, 19.59], [-6.491, -5.184, 21.484], [-8.819, -3.837, 21.468], [-7.525, -1.597, 21.495], [-5.199, -2.944, 21.483], [-3.907, -0.697, 21.483], [-6.236, 0.648, 21.469]]}}, {"contact_face": "(111)", "contact_strains_percent": [1.9, 1.9], "area_angstrom2": 25.1, "formula": "Al27Au7Cu21N27", "electron_barrier_eV": 3.36, "hole_barrier_eV": 2.24, "interface_energy_J_per_m2": 2.0, "rough_electron_barrier_at_the_opposite_face_eV": 2.52, "k_mesh": [6, 6, 1], "largest_force_eV_per_angstrom": 0.016, "relaxation_settled": true, "thickest_mixed_layer_angstrom": 0.0, "contact_atoms": 28, "contact_atoms_over_3.6_angstrom_from_the_semiconductors": 20, "structure_from_the_learned_potential": {"lattice_angstrom": [[4.659, 2.69, 0.0], [-4.659, 2.69, 0.0], [-0.894, 0.235, 37.614]], "species": ["Cu", "Cu", "Cu", "Au", "Au", "Cu", "Cu", "Au", "Al", "Al", "Al", "N", "N", "N", "Al", "Al", "Al", "N", "N", "N", "Al", "Al", "Al", "N", "N", "N", "Al", "Al", "Al", "N", "N", "N", "Al", "Al", "Al", "N", "N", "N", "Al", "Al", "Al", "N", "N", "N", "Al", "Al", "Al", "N", "N", "N", "Al", "Al", "Al", "N", "N", "N", "Al", "Al", "Al", "N", "N", "N", "Cu", "Cu", "Cu", "Cu", "Cu", "Au", "Cu", "Cu", "Cu", "Cu", "Cu", "Au", "Cu", "Cu", "Cu", "Au", "Cu", "Cu", "Cu", "Au"], "cartesian_positions_angstrom": [[1.004, 1.421, -14.967], [3.359, 2.78, -14.965], [1.005, 4.135, -14.929], [-1.306, 2.76, -14.934], [0.213, 0.135, -12.757], [0.223, 2.825, -12.723], [-2.146, 1.465, -12.723], [2.528, 1.505, -12.553], [1.571, 2.672, -10.296], [-1.561, 2.711, -10.288], [-0.0, -0.0, -10.209], [0.011, 3.569, -9.687], [-1.56, 0.913, -9.683], [1.553, 0.895, -9.64], [0.003, 3.578, -7.746], [-1.559, 0.904, -7.744], [1.555, 0.899, -7.728], [4.653, 2.686, -7.189], [1.555, 2.693, -7.174], [-1.55, 2.69, -7.175], [-1.551, 2.69, -5.261], [-0.002, -0.002, -5.267], [1.554, 2.691, -5.261], [1.551, 0.895, -4.692], [-1.552, 0.896, -4.689], [0.0, 3.587, -4.689], [1.553, 0.897, -2.781], [-1.553, 0.897, -2.781], [0.0, 3.586, -2.781], [-1.553, 2.69, -2.193], [0.0, 0.0, -2.193], [1.553, 2.69, -2.193], [-1.553, 2.69, -0.294], [0.0, 0.0, -0.294], [1.553, 2.69, -0.294], [1.553, 0.897, 0.294], [-1.553, 0.897, 0.294], [0.0, 3.586, 0.294], [1.553, 0.897, 2.193], [-1.553, 0.897, 2.193], [0.0, 3.586, 2.193], [-1.553, 2.69, 2.781], [0.0, 0.0, 2.781], [1.553, 2.69, 2.781], [-1.551, 2.689, 4.682], [0.001, -0.001, 4.683], [1.554, 2.69, 4.682], [1.555, 0.896, 5.269], [-1.552, 0.896, 5.273], [0.0, 3.585, 5.276], [-3.103, 3.586, 7.167], [-1.553, 0.896, 7.175], [0.001, 3.586, 7.18], [0.005, 0.004, 7.758], [1.556, 2.684, 7.764], [-1.556, 2.689, 7.767], [0.007, 5.374, 9.655], [1.558, 2.686, 9.663], [-1.552, 2.69, 9.668], [0.004, 3.582, 10.209], [-1.543, 0.893, 10.236], [1.548, 0.897, 10.285], [0.111, 1.618, 11.995], [0.02, 4.195, 12.09], [2.617, 3.142, 12.109], [-2.379, 3.124, 12.164], [-1.41, 1.737, 14.099], [0.951, 2.988, 14.145], [-3.876, 2.992, 14.121], [-1.405, 4.396, 14.139], [0.12, 4.349, 16.269], [0.111, 1.675, 16.271], [2.461, 3.027, 16.275], [-2.226, 3.024, 16.262], [1.67, 1.673, 18.407], [1.672, 4.363, 18.404], [-0.667, 3.015, 18.405], [4.004, 3.013, 18.406], [-1.436, 1.672, 20.534], [-1.436, 4.357, 20.542], [-3.762, 3.015, 20.544], [0.893, 3.019, 20.534]]}, "structure_relaxed_in_r2scan": {"lattice_angstrom": [[4.659, 2.69, 0.0], [-4.659, 2.69, 0.0], [-0.932, 0.229, 37.583]], "species": ["Cu", "Cu", "Cu", "Au", "Au", "Cu", "Cu", "Au", "Al", "Al", "Al", "N", "N", "N", "Al", "Al", "Al", "N", "N", "N", "Al", "Al", "Al", "N", "N", "N", "Al", "Al", "Al", "N", "N", "N", "Al", "Al", "Al", "N", "N", "N", "Al", "Al", "Al", "N", "N", "N", "Al", "Al", "Al", "N", "N", "N", "Al", "Al", "Al", "N", "N", "N", "Al", "Al", "Al", "N", "N", "N", "Cu", "Cu", "Cu", "Cu", "Cu", "Au", "Cu", "Cu", "Cu", "Cu", "Cu", "Au", "Cu", "Cu", "Cu", "Au", "Cu", "Cu", "Cu", "Au"], "cartesian_positions_angstrom": [[1.021, 1.448, -14.965], [3.383, 2.795, -14.98], [1.025, 4.154, -14.941], [-1.295, 2.78, -14.939], [0.211, 0.154, -12.768], [0.232, 2.843, -12.734], [-2.138, 1.458, -12.761], [2.539, 1.495, -12.539], [1.569, 2.665, -10.3], [-1.566, 2.714, -10.291], [-0.0, 0.001, -10.253], [0.01, 3.573, -9.684], [-1.56, 0.912, -9.683], [1.546, 0.891, -9.625], [0.002, 3.579, -7.764], [-1.559, 0.901, -7.764], [1.553, 0.896, -7.738], [4.651, 2.685, -7.179], [1.553, 2.693, -7.169], [-1.549, 2.688, -7.169], [-1.551, 2.688, -5.267], [-0.004, -0.002, -5.271], [1.552, 2.692, -5.266], [1.552, 0.896, -4.688], [-1.553, 0.896, -4.682], [-0.001, 3.587, -4.682], [1.553, 0.897, -2.781], [-1.553, 0.897, -2.781], [0.0, 3.586, -2.781], [-1.553, 2.69, -2.193], [0.0, 0.0, -2.193], [1.553, 2.69, -2.193], [-1.553, 2.69, -0.294], [0.0, 0.0, -0.294], [1.553, 2.69, -0.294], [1.553, 0.897, 0.294], [-1.553, 0.897, 0.294], [0.0, 3.586, 0.294], [1.553, 0.897, 2.193], [-1.553, 0.897, 2.193], [0.0, 3.586, 2.193], [-1.553, 2.69, 2.781], [0.0, 0.0, 2.781], [1.553, 2.69, 2.781], [-1.551, 2.688, 4.683], [-0.0, -0.002, 4.685], [1.553, 2.689, 4.684], [1.554, 0.894, 5.263], [-1.553, 0.896, 5.268], [0.001, 3.584, 5.271], [-3.104, 3.583, 7.164], [-1.553, 0.894, 7.172], [0.001, 3.583, 7.178], [0.004, 0.002, 7.749], [1.556, 2.681, 7.754], [-1.557, 2.687, 7.757], [0.006, 5.372, 9.652], [1.558, 2.685, 9.661], [-1.557, 2.688, 9.665], [0.002, 3.58, 10.197], [-1.544, 0.89, 10.218], [1.546, 0.895, 10.271], [0.139, 1.665, 12.016], [0.039, 4.189, 12.081], [2.664, 3.172, 12.107], [-2.405, 3.152, 12.164], [-1.402, 1.763, 14.103], [0.977, 3.016, 14.146], [-3.892, 3.008, 14.116], [-1.399, 4.4, 14.127], [0.12, 4.357, 16.273], [0.109, 1.696, 16.27], [2.476, 3.039, 16.274], [-2.236, 3.04, 16.254], [1.66, 1.688, 18.383], [1.663, 4.37, 18.38], [-0.676, 3.027, 18.38], [3.998, 3.026, 18.394], [-1.445, 1.685, 20.514], [-1.445, 4.369, 20.523], [-3.777, 3.026, 20.529], [0.883, 3.028, 20.509]]}}], "run_times": ["structure search with the learned potential PET-MAD, 2 runs (82 to 138 atoms): 496 to 737 s each on 16 vCPUs (AMD EPYC).", "r²SCAN relaxation in our DFT code, 2 runs (82 to 138 atoms): 276 to 651 s each on 16 vCPUs (Intel Xeon).", "r²SCAN single point in our DFT code (138 atoms): 1,413 s on 16 vCPUs (Intel Xeon).", "r²SCAN single point in our DFT code (82 atoms): 215 s on 16 vCPUs (Intel Xeon)."]}